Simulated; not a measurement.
{"formula": "Cs2KMnF6", "space_group": "I4/mmm", "property": "orbital make-up of the electronic states", "method": {"name": "r²SCAN+U (U = 1.7 eV on Mn), with Löwdin's projections of the states", "program": "our DFT code", "known_error": "In our tests on eleven compounds of Cr to Ni, VASP's U, which acts on other orbitals than our DFT code's, gave the d states 1 to 9 points more of the valence edge, in one made the lowest empty state another band's, and moved the d states' centre up by up to 0.4 eV and the anion's p down by up to 0.6 in the five where those were compared, while another choice of orbitals often changes a share by 10 to 60% of itself."}, "notes": ["Our DFT code projects the states on free atoms' orbitals, made orthogonal by Löwdin's method, and our own script averages over energy, so counts and shares are approximate.", "A shell's centre is the mean energy of the middle 80% of its filled states, over all its element's atoms, and its marks are the means around their 10% and 90% points. Its count includes its share of the bonds, so a formally empty shell has one too.", "What a shell has below the lowest energy that is counted, as in the 2s bands of N, O and F, is left out, so its count can be short.", "Energies are from the valence-band top, and states are counted down to −12 eV, or −17 for Cs 5p and K 3p. A shell may have gaps between its marks, so its centre is a mean and needn't be a level. Weight in a distant band can pull a mark far out, and the centre too.", "The U lowers the filled states of the shell that it acts on and raises the empty ones, so these figures depend on its size.", "The shares of the highest filled and the lowest empty state are means over any states that are degenerate with them. Those within 0.3 eV can differ, since a flatter band nearby can outweigh that state.", "The rest of the states lies in shells that aren't named, such as most elements' outer s, or in no orbital, as between the atoms. Most metals' empty p shells aren't projected on, so their neighbours' counts and shares take in part of that weight.", "The empty d shell of Cs isn't projected on, so the other atoms' shares take in part of that weight.", "These states are calculated without spin–orbit coupling, which would split Cs 5p.", "The remaining notes are on the crystal's structure and ground state.", "In our tests on five chlorides and bromides, the gap in r²SCAN with a U was up to 1.5 eV too narrow. We have tested no fluoride, whose gap may be several eV too narrow.", "r²SCAN+U can choose the wrong magnetic order, or give one to a crystal that really has none.", "With a U, an order of the d orbitals can distort a crystal far more than it really does."], "caution": "The crystal's structure or ground state is in some doubt; see the notes after the results.", "values": {"filled_shells": {"Cs 5p": {"electrons_per_atom": 6.0, "centre_eV": -6.85, "lower_mark_eV": -7.1, "upper_mark_eV": -5.8}, "K 3p": {"electrons_per_atom": 6.0, "centre_eV": -11.85, "lower_mark_eV": -11.9, "upper_mark_eV": -11.8}, "Mn 3d": {"electrons_per_atom": 4.8, "centre_eV": -3.78, "lower_mark_eV": -5.8, "upper_mark_eV": -0.9}, "F 2p": {"electrons_per_atom": 5.7, "centre_eV": -3.46, "lower_mark_eV": -5.3, "upper_mark_eV": -2.2}}, "shares_within_0.3_eV_of_the_valence_band_top_percent": {"Mn 3d": 50, "F 2p": 47, "the rest": 3}, "shares_within_0.3_eV_of_the_conduction_band_bottom_percent": {"Mn 3d": 65, "F 2p": 31, "the rest": 4}, "shares_of_the_highest_filled_state_percent": {"F 2p": 49, "Mn 3d": 49, "the rest": 3}, "shares_of_the_lowest_empty_state_percent": {"Mn 3d": 65, "F 2p": 29, "the rest": 6}, "other_spins_edge_below_the_valence_band_top_eV": 2.1, "other_spins_edge_above_the_conduction_band_bottom_eV": 2.06, "top_and_bottom_have_opposite_spins": false}, "structure": {"cell": {"a": 6.293, "c": 9.332}, "sites": [["Cs", "4d", 0, 0.5, 0.25], ["K", "2a", 0, 0, 0], ["Mn", "2b", 0, 0, 0.5], ["F", "4e", 0, 0, 0.2743], ["F", "8h", 0.2893, 0.2893, 0]], "relaxed_in": "r²SCAN+U (U = 1.7 eV on Mn)", "starting_structure": "a calculated one from the Materials Project"}, "ground_state": {"method": "r²SCAN+U", "program": "our DFT code", "energy_above_hull_meV_per_atom": 0, "magnetic_order": "ferromagnetic", "kind_of_order_is_decided_in_this_method": false}, "notes_on_the_results": {"notes": ["The highest energy at which Cs 5p holds most of the states is −6.46 eV, and the next band begins 0.45 eV above that. The highest energy at which K 3p holds most of the states is −11.76 eV, and the next band begins 4.30 eV above that.", "The remaining notes are on the crystal's structure and ground state.", "The crystal's relaxation began in space group Fm-3m with 10 atoms in the primitive cell, and didn't keep that symmetry.", "The magnetic order is undecided, since the lowest states are too close to rank with confidence.", "The electrons with a U may settle in several states, and this is the lowest that a search found in this cell."]}, "run_times": {"this_property": ["Our DFT code, r²SCAN+U single point with density of states (10 atoms, 6×6×6 k-mesh, 12×12×12 k-mesh for the density of states, spin-polarised): 32 s on 16 vCPUs (AMD EPYC)."]}}